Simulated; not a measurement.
{"fragment": "cyclo[C(CHCH3)CHCHCHCH]", "formula": "C7H8", "face": "Ni₂Al₃(10-11)", "about": "Part of a network of reactions for the thermal atomic layer deposition of Ni2Al3 on itself. The slab was cut from the crystal at rev-vdW-DF2's lattice (a = 4.023, c = 4.895 Å), and is 8.5 Å thick, with its lowest 56% of atoms held and Al outermost. In rev-vdW-DF2 it had the lowest surface energy of 27 endings of 9 low-index faces that aren't polar, each in its smallest cell, at chemical potentials midway between those of the film's equilibria with its two neighbouring solids. In rev-vdW-DF2's tests of this slab with Cl, CO and an adatom, a finer k-mesh than the energies' moved an energy of adsorption by up to 0.01 eV (0.9%), a wider cell (where the site was the same) by 0.01 eV (0.9%), and more held layers by 0.04 eV (2.9%), where the percentages are of those energies' mean size.", "method": "Plane-wave PAW DFT. rev-vdW-DF2 made the structures and vibrations, from starts that learned potentials proposed, and r²SCAN+rVV10, optB88-vdW and RPBE are single points on those structures. optB88-vdW is close kin to rev-vdW-DF2, so their agreement shows little, and RPBE has no dispersion, so it binds large fragments too weakly. A star marks what is adsorbed. Each fragment is alone in its cell on a clean face, where a film that grows is crowded and rough. Energies are electronic, with no zero-point energy unless they say so. The slab is Al60Ni30, with its lowest 50 atoms held, in a cell of 1.21 nm² by 25 Å, with a dipole correction. Its k-mesh is 2×2 shifted for structures and 3×3 for energies, which are extrapolated from a Gaussian smearing of 0.2 eV. Each energy had a search for lower electronic states. rev-vdW-DF2's also tested for a magnet, and the other methods have spin only where it found one. Free molecules and solids were relaxed in rev-vdW-DF2 too, in cells and meshes of their own, and each method has one cutoff for them and the slab. Atoms count as bonded within 1.22 times the sum of their covalent radii plus 0.1 Å, and hollows of different stacking aren't told apart. Wavenumbers are with the slab held still, so by the reduced mass the stretch of a bond to one of its atoms is too low, by up to about half where that atom is much the lighter.", "search": "The learned potential PET-MAD relaxed 112 starts, which were made by docking it at random sites. It then tried 96 changes to the lowest. Another learned potential relaxed 144 more starts. DFT relaxed 6 of the proposed structures.", "known_errors": ["Against 9 binding energies of H, O and small molecules on Ru, Rh and Ir, derived from measurements, the mean absolute error was 0.33 eV (29% of the mean size) in rev-vdW-DF2, 0.49 (43%) in r²SCAN+rVV10, 0.33 (29%) in optB88-vdW and 0.29 (25%) in RPBE. In rev-vdW-DF2, all of them were too strong. RPBE's error is mostly that of NH₃ and two alkanes, which it binds too weakly or not at all. In rev-vdW-DF2, 7 differences between them of over 0.2 eV (0.61 on average) were 25% off, and 100% had the right sign. So rev-vdW-DF2 missed our pass mark (0.2 eV and 25%, with differences under 50% off and 85% right in sign). Trends between faces are barely tested. No measured case had a halogen, a precursor or a large ligand, or was on Mo or a compound.", "A random 75 early fragments were searched again, about three times as hard and from another seed. In rev-vdW-DF2 that found a state over 0.1 eV lower (3% of a mean formation energy) in 6 of them, by at most 0.8 eV. The larger ones among them had had about 50 to 65 starts on PET-MAD, where later ones have 112."], "first_starts_that_became_something_else_on_PET-MAD": {"cyclo[C(CHCH3)CCHCHCH]* + H*": 1, "cyclo[C(CHCH3)CHCCHCH]* + H*": 1}, "adsorption_energy_eV": {"reaction": "cyclo[C(CHCH3)CHCHCHCH](g) → cyclo[C(CHCH3)CHCHCHCH]*", "rev-vdW-DF2": -2.86, "r²SCAN+rVV10": -3.08, "optB88-vdW": -2.87, "RPBE": -1.55, "range": "1.53 eV, 59% of their mean size (0.22 eV without RPBE)", "signs": "agree"}, "formation_energy_eV": {"reaction": "7 CH4(g) → cyclo[C(CHCH3)CHCHCHCH]* + 10 H2(g)", "rev-vdW-DF2": 5.42, "r²SCAN+rVV10": 6.27, "optB88-vdW": 5.35, "RPBE": 7.48, "range": "2.13 eV, 35% of their mean size (0.92 eV without RPBE)", "signs": "agree"}, "desorption": {"about": "Whole, by detailed balance with an ideal gas, assuming that every collision sticks with no barrier, on 15 sites a nm². It may react sooner. The adsorbate's atoms vibrate harmonically on a rigid slab, with imaginary modes and those under 50 cm⁻¹ raised to that, which understates the entropy of what is loosely bound.", "°C": [200, 300, 400], "rev-vdW-DF2_zero_point_change_on_adsorbing_eV": -0.01, "free_energy_of_adsorption_at_10_Pa_eV": {"rev-vdW-DF2": [-1.46, -1.17, -0.89], "r²SCAN+rVV10": [-1.68, -1.39, -1.1], "optB88-vdW": [-1.47, -1.18, -0.89], "RPBE": [-0.16, 0.13, 0.42]}, "log10_rate_constant_per_s": {"rev-vdW-DF2": [-11.6, -6.4, -2.8], "r²SCAN+rVV10": [-13.9, -8.3, -4.4], "optB88-vdW": [-11.7, -6.5, -2.8], "RPBE": [2.3, 5.1, 7.0], "range": [16.2, 13.4, 11.4], "range_without_RPBE": [2.3, 1.9, 1.6]}}, "in_rev-vdW-DF2": {"bonded": "C to 1 Al (×5)", "bonds_to_the_slab_Å": {"C5–Al(s)": [2.11], "C8–Al(s)": [2.19], "C10–Al(s)": [2.46], "C12–Al(s)": [2.53], "C14–Al(s)": [2.54]}, "own_bonds_Å": {"C1–C5": 1.52, "C5–C7": 1.45, "C7–C8": 1.46, "C8–C10": 1.47, "C10–C12": 1.39, "C7–C14": 1.42, "C12–C14": 1.44}, "bader_charge_e": -1.51, "bader_charges_e": {"C1": 0.02, "C5": -0.47, "C7": -0.04, "C8": -0.46, "C10": -0.24, "C12": -0.16, "C14": -0.26}, "work_function_eV": {"clean": 3.87, "with_it": 3.6}, "largest_move_of_a_slab_atom_Å": 0.38, "wavenumbers_cm-1": "65 85 98 152 189 201 222 239 316 398 450 555 611 656 677 720 747 809 852 882 883 962 970 1017 1024 1051 1070 1172 1178 1289 1300 1343 1360 1415 1429 1435 1449 2892 2939 2958 2976 3023 3093 3105 3125", "poses_and_their_eV_above_it_on_the_structures_mesh": [["C to 1 Al (×5)", 0.0], ["C to 1 Al (×3)", 0.01], ["C to 1 Al (×6)", 0.44]], "structure_Å": "C1 0.00 0.00 2.81; H2 0.93 -0.51 2.52; H3 -0.84 -0.62 2.46; H4 -0.03 0.00 3.92; C5 -0.05 1.41 2.25; H6 0.81 2.01 2.58; C7 -1.28 2.15 2.39; C8 -2.63 1.60 2.24; H9 -2.89 0.67 2.75; C10 -3.54 2.75 2.34; H11 -4.62 2.68 2.48; C12 -2.79 3.91 2.47; H13 -3.19 4.91 2.65; C14 -1.39 3.57 2.43; H15 -0.58 4.24 2.73; Al(s) 0.03 1.52 0.14; Al(s) -2.85 0.82 0.21; Al(s) -3.50 3.66 0.06; Al(s) -0.81 4.18 0.03"}, "run_times": ["a search for a fragment's poses with the learned potential PET-MAD (105 atoms): 888 s on 16 vCPUs (Intel Xeon).", "relaxations with a learned potential, and not DFT (105 atoms): 27 s on one shared H100.", "rev-vdW-DF2 relaxation of a slab, 7 runs (90 to 105 atoms): 31 to 238 s each on 16 vCPUs (AMD EPYC, Intel Xeon).", "rev-vdW-DF2 single point on a slab, with a search for lower electronic states, 4 runs (90 to 105 atoms): 43 to 910 s each on 16 vCPUs (Intel Xeon).", "r²SCAN+rVV10 single point on a slab, with a search for lower electronic states, 2 runs (90 to 105 atoms): 122 to 135 s each on 16 vCPUs (AMD EPYC).", "optB88-vdW single point on a slab, with a search for lower electronic states, 2 runs (90 to 105 atoms): 32 to 241 s each on 16 vCPUs (AMD EPYC, Intel Xeon).", "RPBE single point on a slab, with a search for lower electronic states, 2 runs (90 to 105 atoms): 42 to 149 s each on 16 vCPUs (AMD EPYC, Intel Xeon).", "rev-vdW-DF2 force constants of an adsorbate by finite differences in the DFT code, 3 runs (105 atoms): 367 to 462 s each on 16 vCPUs (AMD EPYC)."]}